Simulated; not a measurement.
{"formula": "La8RhAg2", "space_group": "C2/m", "property": "orbital make-up of the electronic states", "method": {"name": "r²SCAN, with Löwdin's projections of the states", "program": "our DFT code", "known_error": "In our tests on 61 crystals, our DFT code and VASP agreed within 0.05 eV on a centre and 1 point on a share nine times in ten, but another choice of orbitals often changes a share by 10 to 60% of itself, and typically moves a centre by 0.1 eV, or by 0.3 for an early metal's d and 0.7 for a metal's p."}, "notes": ["Our DFT code projects the states on free atoms' orbitals, made orthogonal by Löwdin's method, and our own script averages over energy, so counts and shares are approximate.", "A shell's centre is the mean energy of the middle 80% of its filled states, over all its element's atoms, and its marks are the means around their 10% and 90% points. Its count includes its share of the bonds, so a formally empty shell has one too.", "Energies are from the Fermi level, and states are counted down to −12 eV, or −17 for La 5d. A shell may have gaps between its marks, so its centre is a mean and needn't be a level. Weight in a distant band can pull a mark far out, and the centre too.", "Densities of states are of both spins, and are converged to about 5%, except beside narrow peaks and in dips. Those at the Fermi level are averaged over about 0.1 eV, so beside a steep edge they take in its tail.", "The rest of the states lies in shells that aren't named, such as most elements' outer s, or in no orbital, as between the atoms. Most metals' empty p shells aren't projected on, so their neighbours' counts and shares take in part of that weight.", "The d shell of La is wide enough to take in part of the neighbours' states, so its weight in the filled states and at the Fermi level can be too high.", "The f shell of La is empty in the free atom, so its count is mixed in from other states, and its weight in the filled states and at the Fermi level depends much on the projection."], "structure": {"cell": {"a": 19.158, "b": 5.435, "c": 6.996, "beta": 111.04}, "sites": [["La", "4i", 0.0885, 0, 0.4439], ["La", "4i", 0.1654, 0, 0.0086], ["La", "4i", 0.2956, 0, 0.6665], ["La", "4i", 0.4797, 0, 0.195], ["Rh", "2a", 0, 0, 0], ["Ag", "4i", 0.333, 0, 0.27]], "relaxed_in": "r²SCAN", "starting_structure": "a calculated one from the Alexandria database"}, "values": {"filled_shells": {"La 5d": {"electrons_per_atom": 2.3, "centre_eV": -1.22, "lower_mark_eV": -3.3, "upper_mark_eV": -0.2}, "La 4f": {"electrons_per_atom": 0.1, "centre_eV": -1.07, "lower_mark_eV": -3.5, "upper_mark_eV": -0.1}, "Rh 4d": {"electrons_per_atom": 8.3, "centre_eV": -2.46, "lower_mark_eV": -2.8, "upper_mark_eV": -1.6}, "Ag 4d": {"electrons_per_atom": 9.7, "centre_eV": -5.09, "lower_mark_eV": -5.2, "upper_mark_eV": -5.0}}, "states_at_the_fermi_level_per_eV_per_atom": 0.97, "mean_states_per_eV_per_atom_in_ranges_from_the_fermi_level": {"−1.5 to 0 eV": 1.06, "−0.3 to 0 eV": 1.12, "0 to 0.3 eV": 0.82, "0 to 1.5 eV": 1.49}, "shares_at_the_fermi_level_percent": {"La 5d": 73, "La 4f": 8, "Rh 4d": 3, "Ag 4d": 1, "the rest": 15}, "states_at_the_fermi_level_per_eV_per_atom_of_its_element": {"La 5d": 0.97, "La 4f": 0.11, "Rh 4d": 0.34, "Ag 4d": 0.049}}, "ground_state": {"method": "r²SCAN", "program": "our DFT code", "energy_above_hull_meV_per_atom": 41, "magnetic_order": "none"}, "notes_on_the_results": {"notes": ["Within 1.5 eV of the Fermi level the density of states, per eV and atom and averaged over about 0.1 eV, is highest (2.31) at the upper end of that range. Within 1.5 eV of the Fermi level it is lowest (0.77) at +0.15 eV."]}, "run_times": {"this_property": ["Our DFT code, r²SCAN single point with density of states (11 atoms, 294 k-points, 1,690-point k-mesh for the density of states): 2.8 min on 16 vCPUs (Intel Xeon)."]}}